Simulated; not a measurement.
{"subject": "A step of wet etching: the Si–O bond of SiF₃–OSi(OH)₃, attacked in water by OH⁻, with 2 further water molecules", "context": "The cluster is a free molecule that stands for one site of SiO₂, with no lattice to hold it. The etchant is met in TMAH, KOH and ammonia baths. Clusters and etchants are crossed systematically, so this needn't be a workable etch, and one step's rate isn't a film's etch rate.", "cluster_smiles": "O[Si](O)(O)[O:2][Si:1](F)(F)F", "etchant_smiles": "[OH-:3]", "numbered_atoms": "1 is the centre, 2 leaves it, and 3 or an atom like it attacks. Protons on N, O, S and halogens are free to move, so the names are of the starting forms.", "total_charge": -1, "method": {"search": "A learned potential (OrbMol-v2), with a correction for the solvent that we fitted to DFT, searched at random for the complexes, intermediates and saddles, with protons passing directly or by way of the other molecules. It kept only paths on which the named etchant breaks the named bond, though a water may bind the centre too, and which leave the cluster's other bonds whole. So an attack by another of the molecules, on another bond or on a capping group may be faster. Most of that search ran on a quicker network that we taught to copy the potential, which then refined the lowest. All structures are closed shells, so no path by way of radicals, or of the solid's own electrons and holes, was searched.", "structures_and_vibrations": "B3LYP-D4 in PySCF, in a C-PCM continuum of water with SMD's radii (but at least 2 Å for metals), then converged the lowest candidates, followed each saddle downhill to both its ends by relaxations in short steps, and gave the vibrations, by differences of its forces. Its basis is def2-SVP on H to F, and def2-TZVP on heavier atoms without the main groups' f functions, with diffuse functions on N, chalcogens and halogens. Every structure, vibration and energy here is from DFT or beyond. ", "energies": "Final energies are single points by PySCF, in the def2-TZVPD basis with density fitting, in SMD's continuum of water at 25 °C, with SMD18's radii for Br and I and at least 2 Å for each metal. Elements past Kr have def2's scalar-relativistic core potentials, and there is no other relativity, no spin–orbit coupling and no counterpoise correction. The second continuum is C-PCM, with 1.2 times the van der Waals radii (1.32 Å for H, and at least 2.4 Å for metals) and no surface tensions. The values in a vacuum are on the same structures. There most ions with two or more negative charges don't bind their last electrons, which only the basis holds in. CCSD(T) is a composite estimate of its basis limit in a vacuum, with ωB97M-V's solvation energy added: Hartree–Fock in quadruple zeta, MP2's correlation extrapolated from triple and quadruple zeta (both by PySCF), and Psi4's DLPNO-CCSD(T) less its local MP2 in triple zeta, with its normal cut-offs, but for a tight one on pairs and looser ones on triples. The bases are jun-cc-pV(n+d)Z for H, B to F and Al to Cl, cc-pwCVnZ for the d block, and aug-cc-pwCVnZ less its highest diffuse shell for the heavier p block, with core potentials from Cu on. The d block's outer cores and the heavier p block's d shells are correlated, and other cores are frozen. On 14 small reactions of ours, the local approximation was 0.014 eV (0.6% of their mean size) from canonical CCSD(T) on average, and at most 0.04 eV (3%), and bound every complex a little too weakly.", "charges_and_bond_orders": "Charges, Wiberg's bond orders (both in intrinsic atomic orbitals) and frontier levels are ωB97M-V's in SMD. Atoms are numbered by their lines in that point's own structure, and angles are in degrees.", "free_energies": "A free energy adds to each method's energy the zero-point and thermal terms of a rigid rotor and harmonic oscillator, with Grimme's free-rotor entropy for soft modes, at 1 mol/L. Each state is the lowest arrangement that was found for it, with no symmetry number or entropy of conformers, so values are for one bond. Changes of conformer and of hydrogen bonds, the moves of protons away from an intermediate's centre or within the reactants' and products' complexes, and a metal's uptake of water are all taken to be fast.", "barriers_and_rates": "The barrier is the largest rise in free energy along the path, from the separate reactants, their complex, or any intermediate that is reached before that rise's top. B3LYP-D4, with estimated thermal terms, judges which minima off the path are so reached. But where such a minimum seemed deep enough to raise the barrier, and its way in lay within about 30 kJ/mol of that top, ωB97M-V at 25 °C settles it for all methods. Every method's barrier is along the path that is lowest by ωB97M-V, which needn't be its own lowest. Rates are Eyring's, with no tunnelling or recrossing. The continuum is that of pure water at 25 °C at every temperature, which is a rough stand-in for a hot or concentrated bath, and its own entropy is counted in the energy. Bringing molecules together costs a gas's entropy here, so a barrier from the separate reactants probably grows too fast with temperature, by roughly 15 kJ/mol in 100 K, and these rates give no reliable activation energy."}, "known_errors": "These calculations missed their check against measurements, in every method. On 31 measured rates of molecules in water, ωB97M-V's barriers are 13 kJ/mol (17%) off on average, which is over a hundredfold in rate. It orders 49 of 53 clearly different pairs of molecules' rates rightly, but its differences are about as far off as the measured ones are large. Against 19 etch rates of Si, Ge and their compounds, each taken as one site's barrier, it's 27 kJ/mol (30%) off, and orders only 16 of 21 clear pairs rightly, so it doesn't predict selectivities. Its 22 activation energies are 30 kJ/mol (51%) too low on average. No molecule tested an oxidation, fluoride's attack on Si, or any bond of Si or Ge but Si–O, and nothing tested HfO₂, ZrO₂, a low-k film or any III–V compound but AlN. For Si–O bonds, ωB97M-V's barriers are 13 kJ/mol (19%) too high on average for four methylsiloxanes with H₃O⁺ and OH⁻, but 30 (30%) too low against six etch rates of silica. Water's own path also runs in such a bath, so a barrier above water's doesn't mean that this etchant slows the step. In our own tests, three new searches in place of the one, with an earlier and less thorough way of following them up, moved 102 barriers by 4 kJ/mol (6%) on average, 13 of them by over 10, and by at most 26. Converging and vibrating the structures again in a triple-zeta basis on every atom moved 21 smaller cases' barriers by 1.2 kJ/mol (1.4%) on average, and by at most 4. The forces leave out the grid's response. Adding it, on a finer grid, moved 34 structures' free energies by 0.3 kJ/mol on average (0.4% of a typical barrier), and by at most 3.", "separate_reactants": {"about": "The zero of every level is the cluster alone at 1 mol/L, and the etchant together with its waters at 1 mol/L, each in the continuum.", "cluster": {"centre": "Si6", "centre's_charge": 2.16, "centre's_neighbours": [{"atoms": "Si6–O5", "group": "O(Si), which leaves", "length_ang": 1.58, "bond_order": 0.79, "charge": -1.03, "hydrogen_bonds_accepted": 0}, {"atoms": "Si6–F7", "group": "F", "length_ang": 1.584, "bond_order": 0.66, "charge": -0.57, "hydrogen_bonds_accepted": 0, "angle_from_the_leaving_atom": 112}, {"atoms": "Si6–F8", "group": "F", "length_ang": 1.582, "bond_order": 0.67, "charge": -0.57, "hydrogen_bonds_accepted": 0, "angle_from_the_leaving_atom": 111}, {"atoms": "Si6–F9", "group": "F", "length_ang": 1.584, "bond_order": 0.66, "charge": -0.57, "hydrogen_bonds_accepted": 0, "angle_from_the_leaving_atom": 112}], "highest_filled_eV": -11.769, "lowest_empty_eV": 0.443, "imaginary_modes_counted_as_real_per_cm": ["36i"]}, "etchant_with_its_waters": {"molecules": "OH⁻ + 2 H₂O", "highest_filled_eV": -9.597}}, "mechanism": "associative: the centre takes a new group, and the bond breaks afterwards", "lowest_path_found": [{"point": "the reactants' complex", "molecules": "Si₂H₂O₄F₃⁻ + 3 H₂O", "free_energy_at_25_C_kJ_per_mol": {"ωB97M-V": -33.6, "PBE0-D3(BJ)": -33.6, "r²SCAN-D4": -37.0, "LC-ωPBE-D3(BJ)": -29.8, "CCSD(T)": -32.6, "ωB97M-V in C-PCM": -37.6}, "energy_without_thermal_terms_by_ωB97M-V_kJ_per_mol": -102.8, "centre": "Si6", "centre's_charge": 2.13, "centre's_neighbours": [{"atoms": "Si6–O5", "group": "O(Si), which leaves", "length_ang": 1.571, "bond_order": 0.84, "charge": -1.03, "hydrogen_bonds_accepted": 0}, {"atoms": "Si6–F7", "group": "F", "length_ang": 1.588, "bond_order": 0.66, "charge": -0.57, "hydrogen_bonds_accepted": 0, "angle_from_the_leaving_atom": 113}, {"atoms": "Si6–F8", "group": "F", "length_ang": 1.589, "bond_order": 0.65, "charge": -0.57, "hydrogen_bonds_accepted": 0, "angle_from_the_leaving_atom": 114}, {"atoms": "Si6–F9", "group": "F", "length_ang": 1.591, "bond_order": 0.65, "charge": -0.57, "hydrogen_bonds_accepted": 0, "angle_from_the_leaving_atom": 111}], "imaginary_modes_counted_as_real_per_cm": ["21i"]}, {"point": "saddle 1", "what": "Between the two ends of its descents, Si6–O10 forms and H13 moves from O10 to O1.", "unstable_mode_per_cm": "64i", "that_mode_mostly_changes": ["Si6–O10"], "free_energy_at_25_C_kJ_per_mol": {"ωB97M-V": -23.0, "PBE0-D3(BJ)": -19.9, "r²SCAN-D4": -25.9, "LC-ωPBE-D3(BJ)": -16.5, "CCSD(T)": -17.6, "ωB97M-V in C-PCM": -30.1}, "energy_without_thermal_terms_by_ωB97M-V_kJ_per_mol": -100.0, "centre": "Si6", "centre's_charge": 2.08, "centre's_neighbours": [{"atoms": "Si6–O5", "group": "O(Si), which leaves", "length_ang": 1.587, "bond_order": 0.81, "charge": -1.03, "hydrogen_bonds_accepted": 0}, {"atoms": "Si6–F7", "group": "F", "length_ang": 1.619, "bond_order": 0.61, "charge": -0.6, "hydrogen_bonds_accepted": 0, "angle_from_the_leaving_atom": 104}, {"atoms": "Si6–F8", "group": "F", "length_ang": 1.596, "bond_order": 0.64, "charge": -0.57, "hydrogen_bonds_accepted": 0, "angle_from_the_leaving_atom": 118}, {"atoms": "Si6–F9", "group": "F", "length_ang": 1.597, "bond_order": 0.64, "charge": -0.57, "hydrogen_bonds_accepted": 0, "angle_from_the_leaving_atom": 118}, {"atoms": "Si6–O10", "group": "OH₂", "length_ang": 2.451, "bond_order": 0.17, "charge": -0.78, "hydrogen_bonds_accepted": 0, "angle_from_the_leaving_atom": 84}]}, {"point": "intermediate 1", "what": "an adduct", "molecules": "Si₂H₄O₅F₃⁻ + 2 H₂O", "free_energy_at_25_C_kJ_per_mol": {"ωB97M-V": -100.2, "PBE0-D3(BJ)": -93.3, "r²SCAN-D4": -97.5, "LC-ωPBE-D3(BJ)": -96.3, "CCSD(T)": -94.2, "ωB97M-V in C-PCM": -109.7}, "energy_without_thermal_terms_by_ωB97M-V_kJ_per_mol": -178.7, "centre": "Si6", "centre's_charge": 2.0, "centre's_neighbours": [{"atoms": "Si6–O5", "group": "O(Si), which leaves", "length_ang": 1.651, "bond_order": 0.68, "charge": -1.03, "hydrogen_bonds_accepted": 0}, {"atoms": "Si6–F7", "group": "F", "length_ang": 1.7, "bond_order": 0.51, "charge": -0.65, "hydrogen_bonds_accepted": 0, "angle_from_the_leaving_atom": 92}, {"atoms": "Si6–F8", "group": "F", "length_ang": 1.641, "bond_order": 0.59, "charge": -0.6, "hydrogen_bonds_accepted": 0, "angle_from_the_leaving_atom": 117}, {"atoms": "Si6–F9", "group": "F", "length_ang": 1.729, "bond_order": 0.47, "charge": -0.62, "hydrogen_bonds_accepted": 1, "angle_from_the_leaving_atom": 92}, {"atoms": "Si6–O12", "group": "OH", "length_ang": 1.677, "bond_order": 0.68, "charge": -0.89, "hydrogen_bonds_accepted": 1, "angle_from_the_leaving_atom": 120}]}, {"point": "saddle 2", "what": "Between the two ends of its descents, Si6–O12 forms.", "unstable_mode_per_cm": "44i", "that_mode_mostly_changes": ["Si6–O12"], "free_energy_at_25_C_kJ_per_mol": {"ωB97M-V": -67.2, "PBE0-D3(BJ)": -53.0, "r²SCAN-D4": -61.4, "LC-ωPBE-D3(BJ)": -60.4, "CCSD(T)": -56.5, "ωB97M-V in C-PCM": -75.5}, "energy_without_thermal_terms_by_ωB97M-V_kJ_per_mol": -143.6, "note": "By ωB97M-V, with the thermal terms, it lies under a neighbouring minimum, and so is no barrier from that side.", "centre": "Si6", "centre's_charge": 1.97, "centre's_neighbours": [{"atoms": "Si6–O5", "group": "O(Si), which leaves", "length_ang": 1.682, "bond_order": 0.62, "charge": -1.04, "hydrogen_bonds_accepted": 0}, {"atoms": "Si6–F7", "group": "F", "length_ang": 1.68, "bond_order": 0.54, "charge": -0.63, "hydrogen_bonds_accepted": 0, "angle_from_the_leaving_atom": 99}, {"atoms": "Si6–F8", "group": "F", "length_ang": 1.689, "bond_order": 0.52, "charge": -0.64, "hydrogen_bonds_accepted": 0, "angle_from_the_leaving_atom": 97}, {"atoms": "Si6–F9", "group": "F", "length_ang": 1.686, "bond_order": 0.52, "charge": -0.64, "hydrogen_bonds_accepted": 0, "angle_from_the_leaving_atom": 98}, {"atoms": "Si6–O10", "group": "OH", "length_ang": 1.722, "bond_order": 0.61, "charge": -0.89, "hydrogen_bonds_accepted": 1, "angle_from_the_leaving_atom": 103}, {"atoms": "Si6–O12", "group": "OH₂", "length_ang": 2.42, "bond_order": 0.16, "charge": -0.73, "hydrogen_bonds_accepted": 0, "angle_from_the_leaving_atom": 177}]}, {"point": "intermediate 2", "what": "an adduct", "molecules": "Si₂H₆O₆F₃⁻ + H₂O", "free_energy_at_25_C_kJ_per_mol": {"ωB97M-V": -64.5, "PBE0-D3(BJ)": -51.9, "r²SCAN-D4": -59.8, "LC-ωPBE-D3(BJ)": -59.8, "CCSD(T)": -52.4, "ωB97M-V in C-PCM": -75.4}, "energy_without_thermal_terms_by_ωB97M-V_kJ_per_mol": -148.9, "centre": "Si6", "centre's_charge": 1.95, "centre's_neighbours": [{"atoms": "Si6–O5", "group": "O(Si), which leaves", "length_ang": 1.726, "bond_order": 0.57, "charge": -1.04, "hydrogen_bonds_accepted": 0}, {"atoms": "Si6–F7", "group": "F", "length_ang": 1.706, "bond_order": 0.51, "charge": -0.65, "hydrogen_bonds_accepted": 0, "angle_from_the_leaving_atom": 173}, {"atoms": "Si6–F8", "group": "F", "length_ang": 1.679, "bond_order": 0.53, "charge": -0.64, "hydrogen_bonds_accepted": 0, "angle_from_the_leaving_atom": 94}, {"atoms": "Si6–F9", "group": "F", "length_ang": 1.698, "bond_order": 0.52, "charge": -0.65, "hydrogen_bonds_accepted": 0, "angle_from_the_leaving_atom": 90}, {"atoms": "Si6–O10", "group": "OH", "length_ang": 1.738, "bond_order": 0.58, "charge": -0.9, "hydrogen_bonds_accepted": 1, "angle_from_the_leaving_atom": 91}, {"atoms": "Si6–O11", "group": "OH₂", "length_ang": 2.069, "bond_order": 0.29, "charge": -0.7, "hydrogen_bonds_accepted": 0, "angle_from_the_leaving_atom": 89}]}, {"point": "saddle 3", "what": "Between the two ends of its descents, Si6–O5 breaks, H16 moves from O11 to O12 and H19 moves from O12 to O5.", "unstable_mode_per_cm": "586i", "that_mode_mostly_changes": ["O5–H19", "O12–H19"], "free_energy_at_25_C_kJ_per_mol": {"ωB97M-V": -26.4, "PBE0-D3(BJ)": -19.5, "r²SCAN-D4": -33.1, "LC-ωPBE-D3(BJ)": -26.7, "CCSD(T)": -7.6, "ωB97M-V in C-PCM": -33.7}, "energy_without_thermal_terms_by_ωB97M-V_kJ_per_mol": -104.5, "centre": "Si6", "centre's_charge": 1.93, "centre's_neighbours": [{"atoms": "Si6–O5", "group": "O(Si), which leaves", "length_ang": 1.876, "bond_order": 0.42, "charge": -0.95, "hydrogen_bonds_accepted": 1}, {"atoms": "Si6–F7", "group": "F", "length_ang": 1.726, "bond_order": 0.48, "charge": -0.64, "hydrogen_bonds_accepted": 0, "angle_from_the_leaving_atom": 87}, {"atoms": "Si6–F8", "group": "F", "length_ang": 1.698, "bond_order": 0.51, "charge": -0.65, "hydrogen_bonds_accepted": 0, "angle_from_the_leaving_atom": 88}, {"atoms": "Si6–F9", "group": "F", "length_ang": 1.701, "bond_order": 0.51, "charge": -0.65, "hydrogen_bonds_accepted": 0, "angle_from_the_leaving_atom": 178}, {"atoms": "Si6–O10", "group": "OH", "length_ang": 1.765, "bond_order": 0.56, "charge": -0.91, "hydrogen_bonds_accepted": 1, "angle_from_the_leaving_atom": 88}, {"atoms": "Si6–O11", "group": "OH", "length_ang": 1.792, "bond_order": 0.52, "charge": -0.87, "hydrogen_bonds_accepted": 1, "angle_from_the_leaving_atom": 89}], "other_changing_bonds": [{"atoms": "O5–H19", "length_ang": 1.285, "bond_order": 0.34}, {"atoms": "O11–H16", "length_ang": 1.464, "bond_order": 0.23}, {"atoms": "O12–H16", "length_ang": 1.059, "bond_order": 0.6}, {"atoms": "O12–H19", "length_ang": 1.143, "bond_order": 0.48}]}, {"point": "the products' complex", "molecules": "SiH₂O₂F₃⁻ + SiH₄O₄ + H₂O", "free_energy_at_25_C_kJ_per_mol": {"ωB97M-V": -93.7, "PBE0-D3(BJ)": -88.5, "r²SCAN-D4": -92.2, "LC-ωPBE-D3(BJ)": -89.9, "CCSD(T)": -88.3, "ωB97M-V in C-PCM": -103.5}, "energy_without_thermal_terms_by_ωB97M-V_kJ_per_mol": -174.6, "centre": "Si6", "centre's_charge": 2.01, "centre's_neighbours": [{"atoms": "Si6–O5", "group": "OH(Si), which leaves", "length_ang": 4.883, "bond_order": 0, "charge": -0.95, "hydrogen_bonds_accepted": 0}, {"atoms": "Si6–F7", "group": "F", "length_ang": 1.705, "bond_order": 0.51, "charge": -0.65, "hydrogen_bonds_accepted": 0}, {"atoms": "Si6–F8", "group": "F", "length_ang": 1.71, "bond_order": 0.48, "charge": -0.62, "hydrogen_bonds_accepted": 1}, {"atoms": "Si6–F9", "group": "F", "length_ang": 1.638, "bond_order": 0.59, "charge": -0.6, "hydrogen_bonds_accepted": 0}, {"atoms": "Si6–O10", "group": "OH", "length_ang": 1.671, "bond_order": 0.69, "charge": -0.88, "hydrogen_bonds_accepted": 1}, {"atoms": "Si6–O11", "group": "OH", "length_ang": 1.676, "bond_order": 0.68, "charge": -0.88, "hydrogen_bonds_accepted": 1}]}], "barrier": {"at_25_C_kJ_per_mol": {"ωB97M-V": 73.8, "PBE0-D3(BJ)": 73.7, "r²SCAN-D4": 64.4, "LC-ωPBE-D3(BJ)": 69.6, "CCSD(T)": 86.6, "ωB97M-V in C-PCM": 76.0}, "range_over_the_methods_kJ_per_mol": 22.2, "that_range_as_percent_of_ωB97M-V's_barrier": 30, "by_ωB97M-V_it_runs": "from intermediate 1 to saddle 3", "its_parts_by_ωB97M-V_kJ_per_mol": {"energy_in_a_vacuum": 102.2, "the_continuum": -28.0, "zero_point_energy": -8.7, "thermal_enthalpy": -6.2, "minus_T_times_entropy": 14.5}, "the_same_rise_by_the_structures'_B3LYP-D4_kJ_per_mol": 79.2}, "rates": [{"celsius": 25, "barrier_by_ωB97M-V_kJ_per_mol": 73.8, "log10_of_the_rate_per_second_with_1_mol_per_L_of_etchant": {"ωB97M-V": -0.1, "PBE0-D3(BJ)": -0.1, "r²SCAN-D4": 1.5, "LC-ωPBE-D3(BJ)": 0.6, "CCSD(T)": -2.4, "ωB97M-V in C-PCM": -0.5}}, {"celsius": 80, "barrier_by_ωB97M-V_kJ_per_mol": 76.0, "log10_of_the_rate_per_second_with_1_mol_per_L_of_etchant": {"ωB97M-V": 1.6, "PBE0-D3(BJ)": 1.6, "r²SCAN-D4": 3.0, "LC-ωPBE-D3(BJ)": 2.2, "CCSD(T)": -0.3, "ωB97M-V in C-PCM": 1.3}}], "net_reaction": {"about": "That bond's reaction with the neutral reagent, between separate molecules in the continuum with no explicit water, each at 1 mol/L but for water, which is pure. Against eight measured equilibria, ωB97M-V's net reactions are 28 kJ/mol (109%) too favourable for the four in which HF replaces a borate's OH, and 6 (47%) off on average for the rest.", "smiles": "O + O[Si](O)(O)O[Si](F)(F)F >> O[Si](F)(F)F + O[Si](O)(O)O", "free_energy_at_25_C_kJ_per_mol": {"ωB97M-V": -0.7, "PBE0-D3(BJ)": -0.2, "r²SCAN-D4": -0.9, "LC-ωPBE-D3(BJ)": 1.0, "CCSD(T)": 1.4, "ωB97M-V in C-PCM": 0.6}, "energy_without_thermal_terms_by_ωB97M-V_kJ_per_mol": 16.5}, "other_saddles_or_held_points": {"about": "These are the structures' own B3LYP-D4 energies, with no thermal terms, above the reactants' complex. None is on the paths above.", "list": [{"between": ["intermediate 2", "an adduct"], "is_a_saddle": true, "energy_kJ_per_mol": 11.6, "changing_bonds_ang": ["O–H 1.29", "O–H 1.47", "O–H 1.14", "O–H 1.06"]}, {"between": ["the products' complex", "an adduct"], "is_a_saddle": true, "energy_kJ_per_mol": 19.4, "changing_bonds_ang": ["O–H 1.45", "O–Si 2.26", "O–H 1.05"]}, {"between": ["intermediate 1", "an adduct"], "is_a_saddle": true, "energy_kJ_per_mol": 23.9, "changing_bonds_ang": ["O–H 1.50", "O–H 1.25", "O–H 1.04", "O–H 1.51", "O–H 1.04", "O–H 1.18"]}, {"between": ["the products' complex", "intermediate 1"], "is_a_saddle": true, "energy_kJ_per_mol": 25.8, "changing_bonds_ang": ["O–Si 2.59", "O–H 1.66"]}]}, "starts_in_the_search": 10142, "series": ["Si–OSi(OH)₃, with OH or F on the centre, in which what changes is the number of F groups on the centre", "SiF–OSi(OH)₃, with F or OSi(OH)₃ on the centre, in which what changes is the number of OSi(OH)₃ groups on the centre", "SiF₃ bound to another Si through O, in which what changes is the group that leaves", "SiF₃ bound to a glass's dopant through O, in which what changes is the group that leaves", "MF₃–OM(OH)₃, in which what changes is the element M", "MF₃–OSi(OH)₃, in which what changes is the element M", "SiF₃–OSi(OH)₃ with each etchant"], "structures_ang": {"the separate cluster": ["O -0.281 1.280 1.276", "Si -0.908 -0.029 0.536", "O -2.305 0.234 -0.246", "O -1.263 -1.268 1.523", "O 0.275 -0.456 -0.522", "Si 1.671 -0.263 -1.237", "F 1.926 1.240 -1.670", "F 1.758 -1.148 -2.545", "F 2.882 -0.685 -0.307", "H -0.795 1.749 1.951", "H -2.367 0.950 -0.896", "H -0.592 -1.604 2.136"], "the reactants' complex": ["O -2.307 0.838 -0.044", "Si -0.845 1.232 -0.677", "O -1.122 2.736 -1.292", "O -0.176 0.187 -1.651", "O 0.168 1.473 0.655", "Si 1.202 0.870 1.672", "F 2.641 1.531 1.552", "F 1.408 -0.700 1.539", "F 0.748 1.116 3.177", "O 2.477 0.006 -1.496", "O -2.089 -1.616 1.136", "O -0.473 -2.340 -0.939", "H -2.325 -0.030 0.434", "H -0.470 3.082 -1.919", "H 1.480 0.062 -1.567", "H 2.646 -0.846 -1.070", "H -1.573 -1.560 1.954", "H -1.466 -1.987 0.459", "H 0.402 -2.663 -0.679", "H -0.326 -1.391 -1.244"], "saddle 1": ["O -1.189 -1.172 0.433", "Si -0.189 -1.380 -0.778", "O 1.270 -2.046 -0.430", "O -0.728 -2.344 -2.005", "O 0.137 0.116 -1.472", "Si 0.132 1.696 -1.326", "F 1.435 2.160 -2.168", "F 0.509 2.328 0.091", "F -0.976 2.525 -2.123", "O -1.891 1.307 0.001", "O -0.044 -0.340 2.673", "O 2.431 -0.547 1.543", "H -1.760 0.336 0.242", "H 1.787 -1.556 0.258", "H -1.661 -2.262 -2.248", "H -2.674 1.324 -0.569", "H 1.585 -0.374 2.032", "H -0.522 -0.656 1.846", "H -0.352 0.568 2.810", "H 2.699 0.315 1.190"], "intermediate 1": ["O -2.318 -0.321 -2.312", "Si -1.359 0.215 -1.090", "O -2.061 -0.110 0.347", "O -1.287 1.815 -1.393", "O 0.099 -0.503 -1.182", "Si 1.546 -0.705 -0.414", "F 2.006 -1.953 -1.472", "F 2.816 0.185 -0.951", "F 1.214 0.568 0.707", "O 0.636 3.120 0.013", "O -0.770 -1.579 2.215", "O 1.663 -1.728 0.909", "H -2.623 -1.240 -2.272", "H -1.578 -0.639 1.037", "H -0.634 2.360 -0.884", "H 0.981 2.282 0.387", "H 0.148 -1.673 1.867", "H -0.675 -1.073 3.036", "H 0.307 3.621 0.775", "H 1.888 -2.641 0.676"], "saddle 2": ["O 0.627 -1.976 -2.318", "Si 1.414 -1.139 -1.141", "O 2.747 -2.047 -0.796", "O 1.833 0.277 -1.829", "O 0.558 -0.937 0.209", "Si -0.919 -0.330 0.741", "F -1.878 -1.685 0.484", "F -0.757 -0.814 2.351", "F -1.468 0.284 -0.729", "O -0.524 1.285 1.189", "O 1.080 2.515 -0.567", "O -3.093 0.408 1.507", "H 0.394 -2.898 -2.137", "H 3.284 -1.788 -0.033", "H 1.578 1.125 -1.371", "H -0.212 1.350 2.102", "H 1.814 2.919 -0.080", "H 0.488 2.120 0.132", "H -3.787 -0.022 0.985", "H -3.179 1.352 1.301"], "intermediate 2": ["O 2.031 0.355 0.742", "Si 0.558 0.366 1.502", "O 0.219 -1.052 2.238", "O 0.692 1.497 2.689", "O -0.493 0.762 0.367", "Si -0.821 0.658 -1.324", "F -0.938 0.630 -3.026", "F -2.463 0.376 -1.122", "F -1.015 2.343 -1.395", "O -0.320 -1.007 -1.338", "O 1.167 1.106 -1.689", "O -1.050 -2.710 0.547", "H 2.841 0.147 1.228", "H -0.263 -1.729 1.688", "H 0.034 1.494 3.399", "H -0.322 -1.382 -2.229", "H 1.284 2.063 -1.805", "H 1.721 0.859 -0.908", "H -2.012 -2.676 0.658", "H -0.850 -2.100 -0.221"], "saddle 3": ["O -2.001 -2.032 -0.800", "Si -1.336 -0.577 -1.166", "O -1.152 -0.685 -2.789", "O -2.291 0.687 -0.757", "O 0.100 -0.356 -0.411", "Si 0.332 0.024 1.412", "F -1.061 -0.954 1.700", "F 1.310 -1.359 1.522", "F 0.488 0.326 3.079", "O -0.671 1.460 1.188", "O 1.818 0.942 1.014", "O 2.281 0.125 -1.263", "H -2.000 -2.218 0.153", "H -0.950 0.123 -3.284", "H -1.861 1.165 0.009", "H 2.342 0.552 -0.296", "H 2.866 -0.651 -1.284", "H 1.630 1.891 0.988", "H 1.214 -0.215 -1.037", "H -1.060 1.752 2.023"], "the products' complex": ["O -3.307 1.157 -1.684", "Si -1.846 0.774 -1.050", "O -1.783 -0.829 -0.731", "O -1.623 1.625 0.337", "O -0.807 1.215 -2.225", "Si 1.208 -1.001 1.631", "F 1.828 -2.578 1.822", "F 0.596 0.587 1.469", "F 1.726 -0.619 3.138", "O 2.215 -0.702 0.332", "O -0.351 -1.585 1.444", "O 1.804 1.149 -1.632", "H -4.099 0.883 -1.199", "H -1.293 -1.126 0.076", "H -0.853 1.344 0.876", "H 2.781 -1.445 0.076", "H 0.166 1.196 -2.013", "H -0.418 -2.550 1.512", "H 2.092 2.004 -1.276", "H 1.964 0.500 -0.902"]}, "run_times": ["search by a learned potential (OrbMol-v2) plus a model of solvation, 3 runs (8 to 20 atoms): 83 to 1,251 s each on 16 vCPUs (AMD EPYC, Intel Xeon).", "convergence of saddles, with the descents to their ends, by B3LYP-D4 in C-PCM water, in PySCF, 8 runs (20 atoms): 121 to 589 s each on 8 vCPUs (AMD EPYC, Intel Xeon).", "relaxation of the lowest candidates by B3LYP-D4 in C-PCM water, in PySCF, 4 runs (20 atoms): 225 to 309 s each on 8 vCPUs (AMD EPYC, Intel Xeon).", "vibrations by B3LYP-D4 in C-PCM water, in PySCF, 8 runs (12 to 20 atoms): 113 to 670 s each on 16 vCPUs (AMD EPYC, Intel Xeon).", "def2-TZVPD single points in PySCF, in four functionals in SMD water, and in ωB97M-V also in C-PCM and a vacuum, 15 runs (3 to 20 atoms): 18 to 806 s each on 4 vCPUs (AMD EPYC, Intel Xeon).", "relaxation of the lowest candidates by B3LYP-D4 in C-PCM water, in PySCF, 5 runs (3 to 12 atoms): 16 to 435 s each on 4 vCPUs (AMD EPYC).", "vibrations by B3LYP-D4 in C-PCM water, in PySCF, 4 runs (3 to 9 atoms): 7 to 62 s each on 4 vCPUs (AMD EPYC).", "search by a learned potential (OrbMol-v2) plus a model of solvation, 3 runs (3 to 9 atoms): 10 to 208 s each on 4 vCPUs (AMD EPYC)."]}